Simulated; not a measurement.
{"formula": "Y2Te5O13", "space_group": "P-1", "property": "effective masses", "method": {"name": "r²SCAN+rVV10 without spin–orbit coupling or phonons, as the bare bands' conductivity masses, averaged over each edge's carriers at 300 K", "program": "The DFT code and BoltzTraP2 26.3.1", "known_error": "In our tests against HSE06 with spin–orbit coupling, r²SCAN's mean masses were 8% off for the electrons of 12 semiconductors and 13% off for the holes of nine, which were mostly too light."}, "notes": ["A carrier's mass is the harmonic mean over directions.", "The distance to the next band is the least at one k-point, among the states within 0.1 eV of the edge.", "Spin–orbit coupling on its heavy atoms can change the masses markedly.", "Coordinates of k are in the reciprocal axes of the conventional cell.", "The remaining notes are on the crystal's structure and ground state.", "The gap in r²SCAN+rVV10 is typically 20 to 30% too narrow, by our tests."], "structure": {"cell": {"a": 6.939, "b": 8.597, "c": 10.488, "alpha": 88.82, "beta": 86.72, "gamma": 74.97}, "sites": [["Y", "2i", 0.0028, 0.2632, 0.2627], ["Y", "2i", 0.4474, 0.4724, 0.3206], ["Te", "2i", 0.1233, 0.3472, 0.6072], ["Te", "2i", 0.1555, 0.8047, 0.1353], ["Te", "2i", 0.2743, 0.3941, 0.9818], ["Te", "2i", 0.2915, 0.8812, 0.4712], ["Te", "2i", 0.4333, 0.9041, 0.8035], ["O", "2i", 0.0464, 0.3495, 0.0628], ["O", "2i", 0.059, 0.0164, 0.1902], ["O", "2i", 0.0622, 0.2691, 0.7804], ["O", "2i", 0.0609, 0.8202, 0.5325], ["O", "2i", 0.1226, 0.4908, 0.3942], ["O", "2i", 0.2351, 0.4953, 0.6843], ["O", "2i", 0.3124, 0.7345, 0.7909], ["O", "2i", 0.3298, 0.7427, 0.2686], ["O", "2i", 0.3327, 0.222, 0.2778], ["O", "2i", 0.3351, 0.5136, 0.1148], ["O", "2i", 0.3417, 0.9836, 0.6249], ["O", "2i", 0.46, 0.1928, 0.0179], ["O", "2i", 0.4651, 0.674, 0.4966]], "relaxed_in": "r²SCAN+rVV10", "starting_structure": "a calculated one from the Materials Project"}, "values": {"electron_mass_mₑ": 1.3, "electron_masses_by_direction_mₑ": {"at 13° from [01−1]": 0.89, "at 22° from a": 1.5, "at 21° from [1−1−1]": 2.1}, "electron_mass_within_layers_mₑ": 1.5, "electron_density_of_states_mass_mₑ": 1.4, "effective_density_of_conduction_states_at_300_K_per_cm3": 4e+19, "conduction_bottom_at": "zone-boundary point k = (0, 0.5, 0.5)", "distance_to_the_next_conduction_band_eV": 0.16, "hole_mass_mₑ": 2.6, "hole_masses_by_direction_mₑ": {"at 9° from [101]": 1.3, "at 9° from the normal to the ac plane": 4.5, "at 22° from [10−1]": 5.8}, "hole_mass_within_layers_mₑ": 3.2, "hole_density_of_states_mass_mₑ": 3.8, "effective_density_of_valence_states_at_300_K_per_cm3": 1.8e+20, "valence_top_at": "zone-boundary point k = (0.5, 0, 0)", "distance_to_the_next_valence_band_eV": 0.09}, "ground_state": {"method": "r²SCAN+rVV10", "program": "dft", "energy_above_hull_meV_per_atom": 5, "magnetic_order": "none"}, "run_times": {"this_property": ["r²SCAN+rVV10 single point with band energies, 6 runs (40 atoms, 18 k-points): from 10 s (bands at 1 k-point) to 92 s (bands at 267 k-points) on 16 vCPUs (AMD EPYC), summing to 6.6 min.", "BoltzTraP2, band interpolation and Boltzmann transport (40 atoms, 7 bands, 571 irreducible k-points): 5 s on 4 vCPUs (AMD EPYC).", "Together these used 1.8 vCPU-hours."]}}